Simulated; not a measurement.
{"formula": "Na2RhP2", "space_group": "P4/mbm", "property": "optical response and colour of a metal", "method": {"name": "r²SCAN", "program": "dft", "known_error": "In our tests on 21 metals, its reflectance near 633 nm missed the measured one by 4 percentage points in the median, but by 19 to 28 in copper, TiN and AuAl₂, and in an earlier test by 38 in VN."}, "notes": ["The spectrum is that of independent particles, without local fields or spin–orbit coupling. The free electrons' damping isn't calculated, but taken as 0.1 eV. The transitions between bands are smeared by 0.1 eV, and their lifetimes, which would smooth peaks and dips, are left out.", "A reflectance is a flat surface's at normal incidence, and the colour is that of its mirror reflection in daylight. They and ε are means over polarisations. The film is free-standing and has that mean ε, and the sunlight is AM1.5G. The sphere is far smaller than the wavelength, and a value for a range is a mean over photon energy. The dip is the lowest clear local minimum from 390 to 750 nm, and its place is only rough.", "The lowest plasmon is taken as the first energy at which ε₁ rises through zero with an ε₂ under 2, or under 5 if that zero is sharp. The strongest peak of energy loss can lie far higher."], "structure": {"cell": {"a": 5.994, "c": 4.741}, "sites": [["Na", "4g", 0.1812, 0.6812, 0], ["Rh", "2b", 0, 0, 0.5], ["P", "4h", 0.3693, 0.8693, 0.5]], "relaxed_in": "r²SCAN", "starting_structure": "a calculated one from the Open Quantum Materials Database"}, "values": {"unscreened_plasma_energy_of_free_electrons_eV": 3.54, "least_unscreened_plasma_energy_over_polarisations_eV": 2.3, "polarisation_of_plasmon_and_onset": "across c", "lowest_plasmon_eV": 1.09, "interband_onset_eV": null, "width_of_clear_window_above_plasmon_eV": 0.01, "reflectance_percent": {"450 nm": 29, "550 nm": 30, "633 nm": 27, "650 nm": 24}, "permittivity_at_633_nm": {"ε1": 9.1, "ε2": 3.9}, "dip_in_reflectance": {"wavelength_nm": 700, "reflectance_percent": 21}, "interband_ε2": {"0.5 eV": 4.3, "0.75 eV": 6.0, "1 eV": 0.32, "1.25 eV": 2.4, "1.5 eV": 6.0, "2 eV": 4.7, "3 eV": 6.3, "5 eV": 6.9}, "colour_CIELAB": {"L*": 61, "a*": -1, "b*": 0, "C*": 1}, "sunlight_absorbed_by_an_opaque_piece_percent": 67, "daylight_through_a_10_nm_film_percent": 51, "width_of_hyperbolic_range_eV": 0.08, "absorption_of_a_small_sphere_in_water_um2_per_um3": {"400 to 700 nm": 7.7, "700 to 1350 nm": 8.7}, "mean_interband_ε2_from_800_to_2500_nm": 3.8}, "ground_state": {"method": "r²SCAN", "program": "dft", "energy_above_hull_meV_per_atom": 0, "magnetic_order": "none"}, "notes_on_the_results": {"notes": ["The free electrons' plasma energy is 3.54 eV (4.0 across c and 2.3 along c). The plasmon is given for light polarised across c, where the crystal conducts best. With the transitions between bands, the lowest plasmon lies at 1.09 eV, where that polarisation's ε₁ rises through zero and ε₂, with the free electrons' part, is 2.1. With such a loss a zero counts only if its width is under a fifth of its energy, and this one's width is 0.09 eV, which depends on the assumed damping. By axis, the lowest plasmons are: 1.09 eV across c and 0.91 eV along c.", "Up to 8 eV, the mean ε₂ of the transitions between bands has local peaks of 8.0 at 0.6 eV, 6.1 at 1.5 eV, 18 at 3.7 eV and 6.6 at 6.8 eV. For light polarised across c, the ε₂ of the transitions between bands is already over 1 at 0.3 eV, the lowest energy that is looked at, so no onset is given. It stays under 1 from the plasmon up to 1.10 eV, which is a clear window of 0.01 eV, less than the transitions are smeared by.", "At 633 nm, by axis, ε is 11 + 5.3i across c and 5.1 + 1.0i along c. Depending on the polarisation, it reflects 32% across c and 16% along c, a contrast of 16 points.", "Between 0.5 and 5 eV, a small sphere of it in water absorbs with its most prominent peak at 1.02 eV, where its cross-section for each volume is 37 μm² per μm³ and ε is −3.4 + 2.0i for the polarisation that absorbs most. By 5 eV that cross-section has risen further, to 59. The sphere's plasmon needs ε₁ near −3.5 and a small ε₂.", "From 0.96 eV to 1.04 eV the crystal is hyperbolic: ε₁ is negative for one polarisation and positive for another, and in both larger in size than ε₂. The loss matters least at 1.00 eV, where ε is −4.5 + 2.1i across c and 1.1 + 0.52i along c. Its lower end is set by the positive ε₁, and just beyond it ε is 0.52 + 0.61i along c. Its upper end is set by the negative ε₁, and just beyond it ε is −1.8 + 2.0i across c."]}, "run_times": {"this_property": ["r²SCAN single point with independent-particle optics (10 atoms, 350 k-points, 175-point k-mesh for the optics, 107 bands, k·p interpolation between the k-points): 65 s on 4 vCPUs (Intel Xeon)."]}}